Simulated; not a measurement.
{"formula": "DyCuOSe", "space_group": "P4/nmm", "property": "lattice thermal conductivity", "of": {"temperature_K": 300}, "method": {"name": "the phonons' Boltzmann equation with three-phonon, four-phonon and isotope scattering, and wave-like tunnelling between branches, on forces from r²SCAN", "program": "Our DFT code, phono3py 4.13 and FourPhonon 1.3, with our own scripts for the force constants", "known_error": "In our tests near 300 K, some in PBEsol, crystals that were too anharmonic for this method or had imaginary modes came out at 0.3 to 4 times the measured value."}, "notes": ["The crystal is taken as perfectly ordered, and any mixing of its elements on one kind of site, as in a solid solution, would usually lower the conductivity, and greatly if their masses differ widely.", "Wavevectors q are in the reciprocal axes of the conventional cell.", "Our tests of these vibrations against measurement had no crystal with a partly filled 4f shell in the core.", "The remaining notes are on the crystal's structure and ground state.", "Dy is calculated as trivalent, with its 4f electrons held in the core, so their moment and levels are left out. Its PAW file is pslibrary's, regenerated with an added f projector that was set by agreement with VASP.", "r²SCAN puts Cu's and Ag's filled d levels too high, so such a compound's gap is typically 0.6 to 1.1 eV too narrow, and can close."], "caution": "Some of these results are doubtful; see the notes after them.", "structure": {"origin_choice": 2, "cell": {"a": 3.861, "c": 8.726}, "sites": [["Dy", "2c", 0.25, 0.25, 0.3716], ["Cu", "2a", 0.75, 0.25, 0], ["O", "2b", 0.75, 0.25, 0.5], ["Se", "2c", 0.25, 0.25, 0.8177]], "relaxed_in": "r²SCAN", "starting_structure": "a calculated one from the Materials Project"}, "values": {"conductivity_W_per_m_K": null}, "ground_state": {"method": "r²SCAN", "program": "our DFT code", "energy_above_hull_meV_per_atom": 10, "magnetic_order_without_4f_moments": "none"}, "notes_on_the_results": {"notes": ["The conductivity isn't settled, since at 300 K the calculated widths of its phonons are on average 12.6% of their frequencies, and we trust this perturbation theory only up to 8%. Without four-phonon scattering, whose calculated rates are unsure once they are so high, the mean width would be 8.1%. The fitted force constants give no imaginary phonon.", "The solution itself came to 2.18 W/(m K), as a mean over directions. That and the figures below may be far off, and count as no values. In our tests, crystals that were too anharmonic mostly came out at 0.4 to 0.9 times their measured conductivities, but CuI at 4 times. The force constants were fitted to the forces in 90 randomly displaced supercells, with Born charges found by perturbation theory in our DFT code with r²SCAN.", "By direction, the solution came to 2.91 W/(m K) in the plane of a and b, and 0.72 along c.", "The heat capacity is 2.29 MJ/(m³ K). In displacements as large as classical thermal motion's, the cubic forces are 19% of the harmonic ones. The strongest bonds set that figure, which says little of a loosely held atom. Over all the modes, most of which carry little heat, the phonons' widths are on average 12.6% of their frequencies, and would be 8.1% without four-phonon scattering. Four-phonon collisions make 16% of the scattering of those that carry the heat.", "Half of the heat is carried by phonons below 368 cm⁻¹, and nine tenths below 479, in a spectrum that reaches 606 and whose widest gap runs from 196 to 347. Half is carried by free paths of over 4.0 nm, in modes that hold 5.8% of the heat capacity. Half is carried by phonons that are faster than 2.7 km/s, and half by those that live longer than 1.2 ps. These medians follow whichever modes still carry the heat, so more scattering can raise them. Those figures are of the mean over directions. In the worst one, half of the heat is carried by modes that hold 0.07% of the heat capacity, and the carriers' velocities have a median component that way of 1.9 km/s, and their lifetimes a median of 15 ps. In the best, those are 4.3%, 2.2 km/s and 1.2 ps.", "By frequency, in steps of 100 cm⁻¹ from zero, the shares of the heat are 35, 13, 0, 15, 30 and 7%. By branch, counted from the lowest at each wavevector, the first 6 carry 7, 9, 12, 2, 1 and 0%, and the other 18 together 69%.", "These are the 8 modes with the largest shares of the heat on this mesh of 1,183 wavevectors, each with its number of equivalent wavevectors, its frequency, speed and lifetime, and their joint share: branch 3 at q = (1/13, 0, 0), ×4, 31 cm⁻¹, 4.5 km/s, 18 ps, 4.0%; branch 3 at q = (0, 0, 1/7), ×2, 20 cm⁻¹, 3.6 km/s, 47 ps, 2.5%; branch 3 at q = (1/13, 0, 1/7), ×8, 36 cm⁻¹, 4.0 km/s, 8.1 ps, 2.2%; branch 2 at q = (1/13, 1/13, 0), ×4, 26 cm⁻¹, 2.6 km/s, 24 ps, 1.4%; branch 1 at q = (1/13, 0, 1/7), ×8, 18 cm⁻¹, 2.1 km/s, 18 ps, 1.4%; branch 2 at q = (1/13, 1/13, 1/7), ×8, 28 cm⁻¹, 2.4 km/s, 12 ps, 1.1%; branch 21 at q = (1/13, 0, 1/7), ×8, 420 cm⁻¹, 9.0 km/s, 1.0 ps, 0.7%; branch 2 at q = (1/13, 0, 0), ×4, 16 cm⁻¹, 2.2 km/s, 14 ps, 0.7%. The modes nearest Γ also stand for the longer waves that the mesh misses, so their shares, and those of the lowest frequencies, depend on the mesh. The four-phonon rates are sampled at random, so the lifetime and share of a mode that is scattered mostly that way can be far off.", "It would be 27% higher without four-phonon scattering, 1% higher with one isotope of each element, and 4% lower by relaxation times, which treat every collision as resisting the flow. Tunnelling between modes gives 8% of it, or 0.18 W/(m K), which is left out of the shares of the heat above. Our own correction for the longest sound waves, which phono3py's mesh samples poorly, gives 5% of the conductivity. In grains of 100 nm, whose walls scatter every phonon, it is 1.98 W/(m K), or 91% as much. That includes 0.18 W/(m K) of tunnelling, which was calculated again with the walls' scattering added to the modes' widths. Of the heat in those grains, tunnelling aside, half is carried below 382 cm⁻¹ and nine tenths below 486, and the lowest three branches carry 22%. With tunnelling, the conductivity within such a grain is 2.69 W/(m K) along a, 2.69 along b and 0.55 along c. Tunnelling isn't calculated again for the mean values without four-phonon scattering and with one isotope of each element, but is held at 0.18 W/(m K).", "By the fitted force constants, the lowest optical mode at Γ is 53 cm⁻¹, moving the atoms mostly perpendicular to c, with 51% of its kinetic energy on Cu and 37% on Dy; and the lowest mode of the waves that double the cell, at Z, is 29 cm⁻¹, moving the atoms mostly perpendicular to c, with 82% of its kinetic energy on Dy. Under 40 cm⁻¹ the fit can be off by tens of cm⁻¹, and can hide a weak instability. A mode can be low because its atoms are heavy, so these shares needn't show which atom is held most loosely.", "At 300 K its phonons are strongly damped. Heat then also shifts their frequencies, which is left out, and can change the value by a third or more. The 4f levels of Dy, which scatter phonons and hold heat in a real crystal, are left out.", "A separate calculation of its harmonic spectrum, by frozen waves, found no imaginary mode at its own wavevectors."]}, "run_times": {"this_property": ["Drawing of randomly displaced supercells: 1 s on 4 vCPUs (AMD EPYC).", "Our DFT code, r²SCAN single point, 80 runs: from 23 s (24 atoms, 20 k-points) to 64 s (40 atoms, 10 k-points) on 4 vCPUs (AMD EPYC), summing to 56 min.", "Our DFT code, r²SCAN single point, 14 runs: from 15 s (40 atoms, 12 k-points) to 49 s (40 atoms, 20 k-points) on 16 vCPUs (AMD EPYC), summing to 5.9 min.", "Our DFT code, r²SCAN DFPT permittivity and Born charges with their ground state (8 atoms, 100 k-points, 400-point k-mesh for the field's response in a reduced basis, 1,176-point k-mesh for the sum of the electric susceptibility): 2.8 min on 4 vCPUs (AMD EPYC).", "phono3py and FourPhonon, phonon Boltzmann transport with three-phonon scattering and randomly sampled four-phonon processes, after a fit of force constants to given forces (8 atoms, 1,183 three-phonon q-points): 2.4 min on 16 vCPUs (AMD EPYC).", "Together these used 6.2 vCPU-hours."]}}